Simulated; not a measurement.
{"formula": "TiRuIrGa", "space_group": "F-43m", "property": "Seebeck coefficient against doping and temperature", "of": {"carriers": "holes"}, "method": {"name": "Boltzmann equation at a constant relaxation time, on r²SCAN's bands with spin–orbit coupling", "program": "The DFT code and BoltzTraP2 26.3.1", "known_error": "In our tests on six undoped semimetals at 300 K, it had the wrong sign in four, and missed the measured coefficients by 9 to 177 μV/K. In later tests with the DFT code on ScAs and WSi₂, whose bands overlap by over 1 eV, it had the right signs, and missed their small coefficients by up to 7 μV/K. In our tests on 18 doped crystals with gaps under 1 eV in r²SCAN, it missed 76 measured coefficients by 24 μV/K in the median, and nine in ten by under 100."}, "notes": ["BoltzTraP2 interpolated the bands from 225 k-points that symmetry leaves distinct, and misses further points near the edges by about 2 meV.", "In an intermetallic compound of a transition metal, HSE06 can make the gap far too wide.", "The undoped values hang on the gap, and the coefficient above all on the assumption that electrons and holes have the same relaxation time.", "Each mass is that of one parabolic band with as many holes and the same conductivity or Seebeck coefficient. Those are of the holes alone, and count the undoped crystal's own among them.", "While one sign of carrier conducts, the coefficient depends on how the relaxation time changes with energy, and not on its length. The second set of values has scattering in proportion to the density of states, which in doped crystals missed measurements by more, nearly always falling short, and sometimes had the wrong sign.", "Doping only moves the Fermi level in the static crystal's bands, which is crude at 10²¹ per cm³. Phonon drag and polarons are left out, and whether the crystal can be so doped or so heated isn't calculated.", "The remaining notes are on the crystal's structure and ground state.", "The ground state's two gaps alone don't show whether spin–orbit coupling has inverted the bands.", "In an intermetallic compound, boride, carbide or silicide of a transition metal, the gap in r²SCAN can be too wide as well as too narrow."], "caution": "Some of these results are doubtful; see the notes after them.", "structure": {"cell": {"a": 6.073}, "sites": [["Ti", "4a", 0, 0, 0], ["Ru", "4c", 0.25, 0.25, 0.25], ["Ir", "4d", 0.75, 0.75, 0.75], ["Ga", "4b", 0.5, 0.5, 0.5]], "relaxed_in": "r²SCAN", "starting_structure": "a calculated one from the Open Quantum Materials Database"}, "values": {"net_doping_per_cm3": [1e+18, 1e+19, 1e+20, 1e+21], "seebeck_coefficient_microvolt_per_K": {"300 K": [25, 87, 70, null], "600 K": [30, 44, 101, null], "900 K": [41, 46, 83, null]}, "seebeck_coefficient_with_scattering_by_density_of_states_microvolt_per_K": {"300 K": [131, 111, 40, null], "600 K": [112, 108, 72, null], "900 K": [99, 98, 81, null]}, "conductivity_over_relaxation_time_1e18_per_ohm_m_s": {"300 K": [1.6, 1.9, 11, null], "600 K": [6.6, 6.8, 12, null], "900 K": [14, 14, 17, null]}, "undoped_seebeck_coefficient_microvolt_per_K": {"300 K": 16, "600 K": 28, "900 K": 40}, "undoped_seebeck_coefficient_with_scattering_by_density_of_states_microvolt_per_K": {"300 K": 133, "600 K": 112, "900 K": 99}, "undoped_conductivity_over_relaxation_time_1e18_per_ohm_m_s": {"300 K": 1.6, "600 K": 6.6, "900 K": 14}, "undoped_carriers_of_each_sign_per_cm3": {"300 K": 1e+19, "600 K": 4.7e+19, "900 K": 1.1e+20}, "fermi_level_below_the_valence_band_top_eV": {"300 K": [0.02, 0.03, 0.16, null], "600 K": [0.07, 0.07, 0.15, null], "900 K": [0.12, 0.13, 0.17, null]}, "conductivity_mass_in_electron_masses": {"300 K": [0.25, 0.25, 0.27, null], "600 K": [0.27, 0.27, 0.27, null], "900 K": [0.28, 0.28, 0.29, null]}, "seebeck_mass_in_electron_masses": {"300 K": [0.43, 0.43, 0.52, null], "600 K": [0.5, 0.5, 0.52, null], "900 K": [0.53, 0.53, 0.54, null]}, "highest_power_factor_over_relaxation_time_1e10_W_per_m_K2_s": {"300 K": 5.2, "600 K": 15, "900 K": 25}, "doping_at_that_power_factor_per_cm3": {"300 K": 8e+19, "600 K": 2e+20, "900 K": 4e+20}, "seebeck_coefficient_at_that_power_factor_microvolt_per_K": {"300 K": 79, "600 K": 84, "900 K": 82}, "with_a_coefficient_of_at_least_100_microvolt_per_K": {"highest_power_factor_over_relaxation_time_1e10_W_per_m_K2_s": {"300 K": 4.9, "600 K": 13}, "doping_at_that_power_factor_per_cm3": {"300 K": 4e+19, "600 K": 1e+20}, "seebeck_coefficient_at_that_power_factor_microvolt_per_K": {"300 K": 100, "600 K": 100}}, "gap_of_these_bands_eV": 0.06}, "ground_state": {"method": "r²SCAN", "program": "dft", "energy_above_hull_meV_per_atom": 0, "magnetic_order": "none"}, "notes_on_the_results": {"notes": ["The undoped crystal's own electrons and holes change the coefficient by 10 μV/K or more up to 10¹⁹ per cm³ at 300 K, up to 10²⁰ at 600 K and up to 10²⁰ at 900 K, and the second set's often at heavier doping and lower temperature too. Those values hang on the gap, and on giving electrons and holes the same relaxation time. HSE06 gives these bands a gap of 0.52 eV.", "The bands have a gap of 0.06 eV, against a gap of 0.06 eV without spin–orbit coupling. A narrow gap or an overlap can change much with the method, and these results with it.", "Within 0.3 eV of their top, the valence bands have maxima at a point near k = (0.03, 0.03, 0) (one valley, in one spin–orbit branch) and at a point near k = (0.05, 0, 0) (6 valleys, in one spin–orbit branch). Here k is in the reciprocal axes of the conventional cell. Valleys with a barrier of under 15 meV between them count as one. Where the coupling parts the spins, a valley that is named for a point may lie beside it.", "A null Seebeck coefficient at one doping is where the Fermi level would lie over 0.5 eV beyond the gap, which wasn't calculated.", "The highest power factor is sought among the dopings of 10¹⁷ to 10²¹ per cm³ that give the coefficient the carriers' own sign, and leave the Fermi level within 0.5 eV of the gap. At 300, 600 and 900 K its coefficient is under 100 μV/K in size, so the carriers' own conduction of heat would leave a poor thermoelectric."]}, "run_times": {"this_property": ["r²SCAN+SOC single point with band energies, 4 runs (4 atoms, 1,024 k-points): from 14 s (bands at 29 k-points) to 21 s (bands at 35 k-points) on 4 vCPUs (AMD EPYC), summing to 74 s.", "BoltzTraP2, band interpolation and Boltzmann transport (4 atoms, 14 bands, 225 irreducible k-points): 29 s on 4 vCPUs (AMD EPYC).", "BoltzTraP2, band interpolation and search for valleys (4 atoms, 14 bands, 225 irreducible k-points): 29 s on 4 vCPUs (AMD EPYC).", "Together these used 8.8 vCPU-minutes."]}}